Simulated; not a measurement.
{"material": "amorphous SiO₂/largely crystalline HfO₂ with an oxide layer of 75% Po and 25% In", "family": "dipole layers between amorphous silica and largely crystalline hafnia", "design": {"dopant": "Po", "codopant": "In", "share": 25}, "added_cations_1e14_per_cm2": {"In": 1.81, "Po": 5.44}, "method": "Learned potentials made this structure. NEP89 quenched the two films, and PET-MAD relaxed them, and then, with every mass set to 25 u, melted the middle of the stack at 5000 K, held it at 3200 K for 4.5 ps, cooled it to 1400 K in 9 ps and then to 100 K, and relaxed it. r²SCAN at 500 eV (PAW, Γ point, dipole correction) then relaxed it for up to 12 steps, towards 0.12 eV/Å. Atoms tagged 0 stayed where the potentials put them, and those tagged 2 moved as one body. The undoped stacks' and crystalline oxides' values were calculated beforehand in the DFT code, with the same PAW files. A threshold shift is the vacuum step of a blank, which is the same stack with a layer of HfO₂, less this stack's.", "check_against_measurements": "This method missed its check: for six elements, differences between mean shifts were 0.32 V off, where 0.25 was allowed and predicting no change gives 0.44. That supports a large change's direction, and not its size. The other quantities are unchecked. No measured shift was compared for In. No measured shift was compared for Po.", "limits": "There is no silicon channel, gate metal or fixed charge, and the layer was put at the interface by hand. The potentials have no explicit long-range electrostatics. PET-MAD's energies favour large dipoles more than r²SCAN's do, so it probably exaggerates differences between layers. The slab's free faces can set its gap. The melt's height is fixed by an assumed volume for each oxide, which the added thickness mostly repeats.", "note": "This is one small glass. Its step scatters from glass to glass by 0.6 to 1.2 V, depending on the layer, so only the mean of many is a prediction. A state's shares are as the DFT code divides it among the atoms, and another division would give other shares.", "zero_of_the_shifts": "The blank only adds HfO₂ to HfO₂, which should shift nothing, yet its vacuum step lies 0.26 ± 0.05 V from that of the stack with no layer, for an unknown cause. So the zero of these shifts is unsure by about that much, and those from the blank were mostly more negative than the measured ones.", "threshold_shift_of_all_cells_V": {"mean": -0.716, "standard_error": 0.068, "cells": 125, "mean_from_the_stack_with_no_layer": -0.455}, "r2SCAN": {"vacuum_step_hafnia_less_silica_eV": -1.104, "slab_gap_eV": 3.31, "highest_filled_state_shares": {"O": 0.95, "Si": 0.0, "Hf": 0.04, "In": 0.01, "Po": 0.0}, "lowest_empty_state_shares": {"O": 0.46, "Si": 0.01, "Hf": 0.04, "In": 0.0, "Po": 0.49}, "threshold_shift_V": -0.489, "largest_force_left_eV_per_angstrom": 0.198, "dopants": {"In": {"effective_coordination_number": 5.6, "oxygen_bond_angstrom": 2.156, "share_of_its_oxygens_on_Si": 0.0, "share_of_its_oxygens_on_Hf": 1.0}, "Po": {"effective_coordination_number": 3.59, "oxygen_bond_angstrom": 2.072, "share_of_its_oxygens_on_Si": 0.35, "share_of_its_oxygens_on_Hf": 0.55}}, "Si_O_Si_bridges": 44, "oxygens_on_one_Si": 8, "O_O_bonds": 0}, "structure_from_the_learned_potentials": {"cell_angstrom": [10.5, 10.5, 29.0], "elements": "O O O Si O Si O Si O O O Si Si O Si O Si O O Si O O O Si Si O O O Si Si O Si O Si O Si O Si O Si O O Si O Si O O O O Si O O O O O O O O O O Si O Si O Si O O O O O Si O O O O O Hf O Hf Hf Hf Hf O O O O Hf O O Hf O O Hf O O Hf O O Hf O O O Hf O O O O Hf O Hf Hf O O O Hf O Hf O Hf O Hf O O Hf O O O O O O O O O O Hf Hf O Hf O Hf O O Hf O O O In O O O O Po Po Po O O O O Po O Po In O Po O O O", "tags": "00010110010111000001011011011100011010101001101101001010110000110101000111112111221121212222221222112111212122122211121211122221211211212212211211111111111111111111111", "positions_angstrom": [[5.747, 2.725, 7.451], [1.735, 3.892, 5.482], [0.318, 4.396, 7.629], [6.446, 2.881, 8.912], [6.294, 5.914, 7.311], [5.283, 3.994, 11.6], [1.986, 3.906, 9.65], [0.259, 4.372, 6.002], [9.318, 0.576, 5.221], [8.879, 4.225, 16.192], [5.131, 6.697, 5.215], [1.178, 9.01, 11.809], [0.749, 4.846, 9.128], [5.894, 5.48, 16.418], [8.843, 1.992, 5.881], [10.344, 5.91, 5.598], [7.461, 5.685, 8.413], [9.013, 8.357, 5.861], [1.593, 8.544, 7.585], [8.058, 0.476, 10.216], [6.5, 4.325, 5.26], [7.967, 9.358, 10.1], [3.095, 8.194, 9.652], [5.953, 2.95, 5.862], [1.587, 7.936, 9.11], [6.439, 7.99, 11.874], [3.918, 0.04, 8.448], [10.117, 4.704, 10.31], [10.184, 4.304, 11.917], [4.237, 8.938, 8.771], [9.634, 3.344, 5.391], [9.035, 6.769, 6.063], [1.346, 0.962, 8.253], [2.403, 3.324, 11.1], [5.93, 2.816, 12.513], [6.416, 5.857, 5.682], [0.68, 8.596, 10.292], [2.049, 9.017, 6.102], [7.073, 1.438, 9.33], [10.226, 0.905, 8.284], [7.223, 6.71, 9.662], [4.352, 7.884, 7.554], [3.193, 3.701, 6.21], [1.248, 6.373, 9.02], [6.849, 8.169, 10.32], [0.735, 9.336, 5.245], [1.519, 7.697, 12.74], [5.61, 8.864, 9.54], [9.304, 1.963, 7.45], [6.208, 1.219, 12.469], [8.743, 6.346, 7.635], [9.842, 10.011, 7.557], [2.727, 1.747, 11.083], [4.4, 3.028, 5.297], [0.084, 9.9, 12.562], [3.531, 5.275, 6.691], [5.451, 3.467, 10.049], [1.171, 3.592, 12.131], [7.236, 1.981, 5.546], [2.794, 10.474, 6.21], [9.833, 9.723, 5.957], [7.792, 6.409, 5.107], [3.458, 0.568, 11.949], [4.056, 6.334, 14.374], [3.943, 6.858, 6.318], [9.595, 0.896, 9.798], [7.516, 4.09, 8.73], [2.614, 9.748, 11.623], [2.828, 7.73, 5.504], [3.059, 2.506, 7.333], [2.815, 0.906, 7.562], [5.045, 0.516, 11.554], [3.682, 5.555, 17.869], [3.511, 1.157, 15.994], [5.834, 5.708, 19.646], [0.351, 8.052, 18.252], [0.501, 5.702, 23.462], [0.854, 1.803, 14.693], [9.316, 4.283, 18.392], [7.565, 1.708, 19.746], [2.252, 8.367, 22.358], [7.5, 5.703, 23.462], [2.408, 8.028, 16.387], [8.501, 0.902, 17.826], [7.502, 6.955, 21.879], [5.204, 8.653, 16.272], [9.25, 8.366, 22.361], [5.782, 2.841, 20.297], [7.499, 4.231, 22.075], [5.748, 3.116, 22.364], [0.5, 9.482, 22.075], [9.249, 4.555, 23.89], [7.502, 0.451, 23.468], [7.498, 1.705, 21.887], [3.444, 0.822, 13.535], [0.501, 0.45, 23.469], [5.755, 9.804, 23.89], [2.25, 4.553, 23.892], [0.449, 6.686, 19.744], [2.244, 2.546, 20.119], [7.503, 9.484, 22.071], [5.744, 8.177, 20.225], [7.524, 6.996, 19.708], [7.399, 3.173, 18.204], [5.745, 1.747, 23.841], [0.525, 5.384, 18.152], [2.249, 6.995, 23.83], [2.184, 9.004, 18.22], [5.75, 6.998, 23.832], [3.999, 5.703, 23.46], [2.168, 4.078, 18.35], [3.997, 4.23, 22.072], [9.248, 9.802, 23.893], [9.252, 1.745, 23.841], [0.351, 1.594, 19.753], [2.151, 3.897, 16.314], [4.093, 6.946, 16.309], [2.248, 1.743, 23.843], [4.763, 10.299, 15.028], [5.748, 4.557, 23.886], [4.185, 1.608, 19.727], [9.258, 8.083, 20.286], [4.022, 2.962, 18.283], [2.248, 3.113, 22.367], [0.5, 6.954, 21.877], [4.001, 6.956, 21.877], [2.253, 9.801, 23.888], [3.671, 10.425, 18.7], [9.253, 6.996, 23.834], [0.898, 0.053, 18.618], [2.238, 8.07, 20.11], [0.5, 1.703, 21.885], [2.267, 5.453, 19.995], [4.102, 7.944, 18.307], [9.248, 3.115, 22.366], [3.975, 6.612, 19.794], [3.997, 1.704, 21.885], [5.753, 8.367, 22.358], [7.47, 8.583, 18.332], [4.003, 0.45, 23.468], [4.005, 9.483, 22.074], [9.235, 2.985, 20.178], [5.601, 9.38, 18.296], [0.5, 4.23, 22.075], [5.813, 5.416, 12.097], [6.003, 0.461, 19.509], [9.379, 9.511, 18.62], [9.161, 5.593, 19.954], [9.781, 7.25, 15.168], [3.654, 4.091, 11.771], [6.225, 0.773, 14.024], [2.725, 2.612, 14.854], [4.558, 7.196, 12.531], [0.867, 6.489, 14.314], [9.158, 0.439, 20.152], [8.892, 0.58, 14.985], [6.082, 0.369, 16.67], [10.153, 5.623, 12.872], [9.917, 1.273, 13.337], [8.146, 6.068, 17.829], [7.881, 5.931, 15.825], [5.604, 4.298, 18.157], [4.612, 8.869, 13.678], [7.585, 1.671, 16.197], [9.117, 3.233, 12.426], [7.664, 0.844, 11.781], [0.39, 2.904, 18.244]]}, "structure_after_r2SCAN": {"cell_angstrom": [10.5, 10.5, 29.0], "elements": "O O O Si O Si O Si O O O Si Si O Si O Si O O Si O O O Si Si O O O Si Si O Si O Si O Si O Si O Si O O Si O Si O O O O Si O O O O O O O O O O Si O Si O Si O O O O O Si O O O O O Hf O Hf Hf Hf Hf O O O O Hf O O Hf O O Hf O O Hf O O Hf O O O Hf O O O O Hf O Hf Hf O O O Hf O Hf O Hf O Hf O O Hf O O O O O O O O O O Hf Hf O Hf O Hf O O Hf O O O In O O O O Po Po Po O O O O Po O Po In O Po O O O", "tags": "00010110010111000001011011011100011010101001101101001010110000110101000111112111221121212222221222112111212122122211121211122221211211212212211211111111111111111111111", "positions_angstrom": [[5.747, 2.725, 7.451], [1.735, 3.892, 5.482], [0.318, 4.396, 7.629], [6.432, 2.897, 8.892], [6.294, 5.914, 7.311], [5.255, 4.075, 11.488], [2.046, 4.065, 9.585], [0.259, 4.372, 6.002], [9.318, 0.576, 5.221], [9.015, 4.5, 15.75], [5.131, 6.697, 5.215], [1.251, 9.111, 11.76], [0.73, 4.902, 9.107], [6.024, 5.736, 16.016], [8.843, 1.992, 5.881], [10.344, 5.91, 5.598], [7.461, 5.685, 8.413], [9.013, 8.357, 5.861], [1.593, 8.544, 7.585], [8.071, 0.511, 10.152], [6.5, 4.325, 5.26], [7.963, 9.404, 10.017], [3.089, 8.15, 9.633], [5.953, 2.95, 5.862], [1.561, 7.967, 9.106], [6.526, 8.043, 11.856], [3.918, 0.04, 8.448], [10.132, 4.731, 10.306], [10.278, 4.395, 11.93], [4.223, 8.934, 8.764], [9.634, 3.344, 5.391], [9.035, 6.769, 6.063], [1.346, 0.962, 8.253], [2.435, 3.348, 10.971], [6.012, 2.94, 12.375], [6.416, 5.857, 5.682], [0.679, 8.663, 10.274], [2.049, 9.017, 6.102], [7.081, 1.46, 9.274], [10.226, 0.905, 8.284], [7.249, 6.738, 9.639], [4.352, 7.884, 7.554], [3.193, 3.701, 6.21], [1.154, 6.436, 8.977], [6.886, 8.195, 10.289], [0.735, 9.336, 5.245], [1.714, 7.839, 12.69], [5.574, 8.83, 9.577], [9.304, 1.963, 7.45], [6.248, 1.339, 12.296], [8.743, 6.346, 7.635], [9.842, 10.011, 7.557], [2.838, 1.814, 10.743], [4.4, 3.028, 5.297], [0.186, 9.978, 12.557], [3.531, 5.275, 6.691], [5.373, 3.486, 9.958], [1.154, 3.42, 11.977], [7.236, 1.981, 5.546], [2.794, 10.474, 6.21], [9.833, 9.723, 5.957], [7.792, 6.409, 5.107], [3.531, 0.678, 11.688], [4.103, 6.446, 14.04], [3.943, 6.858, 6.318], [9.619, 0.923, 9.799], [7.516, 4.09, 8.73], [2.648, 9.879, 11.411], [2.828, 7.73, 5.504], [3.059, 2.506, 7.333], [2.815, 0.906, 7.562], [5.132, 0.628, 11.337], [3.821, 5.784, 17.498], [3.262, 1.022, 15.764], [5.958, 6.023, 19.185], [0.479, 8.343, 17.755], [0.619, 6.014, 22.982], [0.784, 2.0, 14.577], [9.448, 4.558, 17.918], [7.69, 1.971, 19.285], [2.37, 8.679, 21.877], [7.618, 6.015, 22.982], [2.502, 8.138, 15.865], [8.552, 1.127, 17.358], [7.619, 7.267, 21.398], [5.394, 8.806, 15.875], [9.368, 8.678, 21.88], [5.893, 3.167, 19.785], [7.616, 4.543, 21.594], [5.865, 3.427, 21.884], [0.617, 9.793, 21.594], [9.366, 4.867, 23.409], [7.619, 0.762, 22.988], [7.616, 2.016, 21.406], [3.49, 1.034, 13.246], [0.618, 0.762, 22.988], [5.872, 10.115, 23.41], [2.368, 4.865, 23.412], [0.56, 6.986, 19.276], [2.367, 2.844, 19.644], [7.621, 9.796, 21.591], [5.831, 8.472, 19.747], [7.654, 7.268, 19.235], [7.53, 3.417, 17.712], [5.863, 2.059, 23.361], [0.658, 5.671, 17.687], [2.366, 7.307, 23.35], [2.29, 9.302, 17.719], [5.868, 7.31, 23.352], [4.117, 6.015, 22.98], [2.28, 4.345, 17.96], [4.114, 4.542, 21.592], [9.366, 10.114, 23.412], [9.369, 2.057, 23.361], [0.465, 1.866, 19.297], [2.238, 4.206, 15.919], [4.314, 7.096, 15.946], [2.365, 2.055, 23.363], [4.716, 10.409, 14.758], [5.865, 4.869, 23.406], [4.299, 1.876, 19.27], [9.387, 8.379, 19.796], [4.13, 3.169, 17.76], [2.366, 3.424, 21.887], [0.618, 7.266, 21.397], [4.118, 7.267, 21.397], [2.37, 10.113, 23.408], [3.779, 10.655, 18.357], [9.37, 7.308, 23.354], [1.025, 0.34, 18.154], [2.34, 8.372, 19.615], [0.618, 2.015, 21.405], [2.364, 5.745, 19.568], [4.161, 8.21, 17.831], [9.366, 3.427, 21.886], [4.074, 6.906, 19.35], [4.115, 2.016, 21.405], [5.871, 8.679, 21.878], [7.575, 8.859, 17.881], [4.12, 0.762, 22.988], [4.122, 9.795, 21.594], [9.349, 3.262, 19.692], [5.7, 9.641, 17.931], [0.618, 4.542, 21.595], [5.757, 5.531, 11.839], [6.113, 0.739, 19.124], [9.485, 9.787, 18.128], [9.287, 5.876, 19.485], [9.885, 7.473, 14.97], [3.634, 4.082, 11.77], [6.215, 0.879, 13.832], [2.678, 2.651, 14.694], [4.56, 7.346, 12.272], [1.103, 6.758, 14.357], [9.282, 0.713, 19.678], [8.854, 0.801, 14.574], [6.03, 0.67, 16.362], [10.534, 5.692, 12.836], [10.015, 1.45, 13.061], [8.284, 6.367, 17.369], [8.041, 6.204, 15.38], [5.735, 4.523, 17.778], [4.505, 9.035, 13.369], [7.568, 1.89, 15.787], [9.141, 3.433, 12.522], [7.732, 0.944, 11.697], [0.507, 3.172, 17.787]]}, "run_times": ["melt and quench of 2 cells with the learned potential PET-MAD, 64 runs (167 atoms): 2,156 to 4,934 s each on 4 vCPUs (AMD EPYC, Intel Xeon).", "r²SCAN relaxation, 125 runs (167 atoms): 555 to 2,486 s each on 16 vCPUs (AMD EPYC, Intel Xeon).", "HSE06 single point, 4 runs (167 atoms): 668 to 1,699 s each on 16 vCPUs (AMD EPYC, Intel Xeon)."]}